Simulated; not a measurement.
{"formula": "La2Cu3Ga2", "space_group": "C2/m", "property": "Bader charges", "method": {"name": "r²SCAN, with Bader's analysis of the density", "program": "our DFT code", "known_error": "In our tests on over 100 crystals, our DFT code's and VASP's mean charges of an element differed by 0.01 e in the median, and by about 0.3 e at most, in perchlorates, where our DFT code's match a calculation with all the electrons."}, "notes": ["Sites are numbered by element in the order of the structure's list, and are given only where an element's atoms differ by 0.05 e or more.", "A Bader charge is not an oxidation state: in a salt it's usually smaller, and in an alloy it also counts how the atoms share the space.", "Our own script averages the atoms' charges, and gives any maximum of the density on a bond between two like atoms of a non-metal or metalloid to those atoms.", "Electrons between the atoms, as in an electride, count as an atom's unless the density has a maximum there."], "caution": "The crystal's structure or ground state is in some doubt; see the notes after the results.", "structure": {"cell": {"a": 11.026, "b": 4.21, "c": 6.694, "beta": 108.97}, "sites": [["La", "4i", 0.3332, 0, 0.2771], ["Cu", "2a", 0, 0, 0], ["Cu", "4i", 0.0577, 0, 0.3737], ["Ga", "4i", 0.3937, 0, 0.8212]], "relaxed_in": "r²SCAN", "starting_structure": "a calculated one from the Alexandria database"}, "values": {"mean_charges_e": {"La": 1.44, "Cu": -0.53, "Ga": -0.65}, "charges_of_unlike_sites_e": {"Cu1": -0.42, "Cu2": -0.59}, "mean_basin_volumes_Å3": {"La": 23.9, "Cu": 17.9, "Ga": 22.6}}, "ground_state": {"method": "r²SCAN", "program": "our DFT code", "energy_above_hull_meV_per_atom": 69, "magnetic_order": "none"}, "notes_on_the_results": {"notes": ["The remaining notes are on the crystal's structure and ground state.", "The crystal's relaxation moved far from the starting structure."]}, "run_times": {"this_property": ["Our DFT code, r²SCAN single point with Bader charges (7 atoms, 672 k-points): 16 s on 16 vCPUs (AMD EPYC)."]}}